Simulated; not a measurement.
{"formula": "InAlO3", "space_group": "R-3", "property": "spin–orbit splittings at the band edges", "method": {"name": "r²SCAN with spin–orbit coupling", "program": "dft", "known_error": "In our tests on 11 semiconductors with no atom heavier than tellurium, r²SCAN's split-off energies were typically 5% under the measured ones (in Carrier and Wei, arXiv:cond-mat/0403409), while its gaps are usually too narrow, and its spin splittings have had only one test against measurement (Sakano et al., arXiv:1205.3005)."}, "notes": ["The bands, and so the gap, were made self-consistent with spin–orbit coupling, with no atom moved.", "The crystal has an inversion, which with time reversal keeps every level twofold, so no band's spins are split.", "Coordinates of k are in the reciprocal axes of the conventional cell.", "The remaining notes are on the crystal's structure and ground state.", "The gap in r²SCAN is typically 20 to 30% too narrow, by our tests."], "caution": "The crystal's structure or ground state is in some doubt; see the notes after the results.", "structure": {"cell": {"a": 5.095, "c": 14.016}, "sites": [["In", "6c", 0, 0, 0.1362], ["Al", "6c", 0, 0, 0.3457], ["O", "18f", 0.0175, 0.3839, 0.9243]], "relaxed_in": "r²SCAN", "starting_structure": "a calculated one from the Open Quantum Materials Database"}, "values": {"r²SCAN_gap_without_the_coupling_eV": 3.34, "r²SCAN_gap_with_the_coupling_eV": 3.35, "valence_top_at": "near k = (0.27, −0.08, 0.11)", "conduction_bottom_at": "Γ", "valence_spin_splitting_meV": 0, "valence_spin_splitting_coefficient_α_eV_Å": 0, "conduction_spin_splitting_meV": 0, "conduction_spin_splitting_coefficient_α_eV_Å": 0}, "ground_state": {"method": "r²SCAN", "program": "dft", "energy_above_hull_meV_per_atom": 60, "magnetic_order": "none"}, "notes_on_the_results": {"notes": ["Without the coupling, neither edge is a threefold level that lies clear of the other bands, so no split-off energy is given.", "The remaining notes are on the crystal's structure and ground state.", "Another structure of this formula, one from the Materials Project in space group P6_3/mmc, lies 28 meV per atom below the crystal."]}, "run_times": {"this_property": ["r²SCAN+SOC single point with band energies (10 atoms, 98 k-points, with a search for the band edges over many further k-points): 9 s on 16 vCPUs (AMD EPYC)."]}}